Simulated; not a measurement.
{"formula": "Li3OsH7", "space_group": "Cm", "property": "band gap", "method": {"name": "HSE06, without phonons or spin–orbit coupling, but for the values that name the coupling", "program": "dft", "known_error": "In our tests on 13 compounds of Ru, Rh or Os without moments, to which it gave under 2.3 eV, HSE06's gap was always wider than the measured one, by 0.35 eV on average."}, "notes": ["If this gap lies between the filled and the empty d levels of Os, excitations within that shell can absorb light far below it.", "HSE06's band edges were sought on its k-mesh, at points where the ground state's bands lie at or near their edges, and where its own levels pointed to a narrower gap. So a place that symmetry doesn't fix is usually taken from those bands, and is only rough.", "The change that spin–orbit coupling makes to the gap is from HSE06 made self-consistent with it.", "Coordinates of k are in the reciprocal axes of the conventional cell."], "values": {"band_gap_eV": 4.48, "gap_type": "direct", "valence_top_at": "near k = (0.94, 0, −0.59)", "conduction_bottom_at": "near k = (0.94, 0, −0.59)", "least_direct_gap_eV": 4.48, "band_gap_with_spin_orbit_eV": 4.29, "least_direct_gap_with_spin_orbit_eV": 4.29}, "structure": {"cell": {"a": 6.788, "b": 6.835, "c": 4.923, "beta": 131.02}, "sites": [["Li", "2a", 0, 0, 0], ["Li", "4b", -0.0035, 0.2794, 0.5349], ["Os", "2a", 0.5377, 0, 0.0823], ["H", "2a", 0.3581, 0, 0.2096], ["H", "2a", 0.6983, 0, 0.9285], ["H", "2a", 0.8355, 0, 0.4961], ["H", "4b", 0.108, 0.2669, 0.2089], ["H", "4b", 0.3162, 0.1377, 0.7325]], "relaxed_in": "r²SCAN", "starting_structure": "a calculated one from the Alexandria database"}, "ground_state": {"method": "r²SCAN", "program": "dft", "energy_above_hull_meV_per_atom": 40, "band_gap_eV": 3.59, "band_gap_with_spin_orbit_eV": 3.43, "magnetic_order": "none"}, "notes_on_the_results": {"notes": ["The valence bands are as high at the zone-boundary point k = (1, 0, −0.5), to within 0.01 eV.", "The remaining notes are on the crystal's structure and ground state.", "The crystal lies 40 meV per atom above another structure of this formula, one built by analogy with a form of Na₃OsH₇, in space group P4_2/mnm."]}, "run_times": {"this_property": ["HSE06 single point with band energies, 2 runs (11 atoms): 6 s (48 k-points, bands at 5 k-points) and 12 s (60 k-points, bands at 7 k-points) on 16 vCPUs (AMD EPYC).", "HSE06+SOC single point with band energies (11 atoms, 48 k-points, bands at 5 k-points): 35 s on 16 vCPUs (Intel Xeon 6975P-C).", "Together these used 14 vCPU-minutes."]}}